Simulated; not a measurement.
{"formula": "KMn4(PO4)3", "space_group": "Pnma", "property": "effective masses", "method": {"name": "r²SCAN+U without spin–orbit coupling or phonons, as the bare bands' conductivity masses, averaged over each edge's carriers at 300 K", "program": "The DFT code and BoltzTraP2 26.3.1"}, "notes": ["A carrier's mass is the harmonic mean over directions.", "The distance to the next band is the least at one k-point, among the states within 0.1 eV of the edge.", "The moments are held in their order, which a real crystal may have lost at 300 K. Another order, even of nearly the same energy, can halve or double a heavy mass.", "Values are capped at 50 mₑ. A heavier mass is only rough, and the interpolation's noise can make it far too light.", "These masses can depend strongly on the U, and with the same U two codes differed by a quarter in one of our tests. Real carriers in such a crystal may hop as small polarons, which are left out.", "Coordinates of k are in the reciprocal axes of the conventional cell.", "The remaining notes are on the crystal's structure and ground state.", "In our tests on oxides of divalent Mn or Ni, the gap in r²SCAN with a U was mostly too narrow, by up to 1.8 eV.", "r²SCAN+U can choose the wrong magnetic order, or give one to a crystal that really has none."], "caution": "Some of these results are doubtful; see the notes after them.", "values": {"electron_mass_mₑ": 0.53, "electron_masses_by_direction_mₑ": {"along a": 0.51, "along b": 0.53, "along c": 0.56}, "electron_density_of_states_mass_mₑ": 0.52, "effective_density_of_conduction_states_at_300_K_per_cm3": 9.5e+18, "conduction_bottom_at": "Γ", "distance_to_the_next_conduction_band_of_its_spin_eV": 0.38, "hole_mass_mₑ": 4.2, "hole_masses_by_direction_mₑ": {"along a": 2.7, "along b": 2.9, "along c": "over 50"}, "hole_density_of_states_mass_mₑ": 3.7, "effective_density_of_valence_states_at_300_K_per_cm3": 1.8e+20, "valence_top_at": "zone-boundary point k = (0, 0.5, 0.5)", "distance_to_the_next_valence_band_of_its_spin_eV": 0.02}, "structure": {"cell": {"a": 10.022, "b": 6.557, "c": 16.155}, "sites": [["K", "4c", 0.2414, 0.25, 0.2142], ["Mn", "4c", 0.0737, 0.25, 0.6262], ["Mn", "4c", 0.4646, 0.25, 0.6325], ["Mn", "8d", 0.245, 0.5007, 0.4484], ["P", "4c", 0.0249, 0.25, 0.06], ["P", "4c", 0.2964, 0.25, 0.7777], ["P", "4c", 0.4499, 0.25, 0.0528], ["O", "4c", 0.1045, 0.25, 0.4473], ["O", "4c", 0.1145, 0.25, 0.9795], ["O", "4c", 0.256, 0.25, 0.6854], ["O", "4c", 0.3769, 0.25, 0.4717], ["O", "4c", 0.4023, 0.25, 0.9597], ["O", "4c", 0.4516, 0.25, 0.7708], ["O", "8d", 0.0531, 0.0593, 0.1102], ["O", "8d", 0.1079, 0.5579, 0.5918], ["O", "8d", 0.2446, 0.0593, 0.8223]], "relaxed_in": "r²SCAN+U (U = 1.7 eV on Mn)", "starting_structure": "a calculated one from the Materials Project"}, "ground_state": {"method": "r²SCAN+U", "program": "dft", "energy_above_hull_meV_per_atom": 0, "magnetic_order": "antiferromagnetic"}, "notes_on_the_results": {"notes": ["Holes, whose edge lies at the zone-boundary point k = (0, 0.5, 0.5): 2.71 mₑ along a, 2.90 along b and over 6100 along c, with a harmonic mean of 4.20. Their density-of-states mass, with all bands and valleys, is 3.69 mₑ. At the edge's own wavevector, the next band of its spin lies 0.19 eV lower. Among the states within 0.1 eV of the edge, that vertical distance falls to about 0.02 eV."], "on_the_method": {"known_error": "We have no test on magnets or on bands as narrow as its holes', whose masses depend strongly on the functional and the U, and whose real carriers often hop as small polarons."}}, "run_times": {"this_property": ["r²SCAN+U single point with band energies, 9 runs (80 atoms, 40 k-points, spin-polarised): from 94 s (bands at 1 k-point) to 23 min (bands at 160 k-points) on 16 vCPUs, summing to 2.2 h.", "BoltzTraP2, band interpolation and Boltzmann transport (80 atoms, 12 bands, 290 irreducible k-points): 7 s on 4 vCPUs (AMD EPYC).", "Together these used 35 vCPU-hours."]}}